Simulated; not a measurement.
{"formula": "BaCuMnSe3", "space_group": "P2_1/m", "property": "magnetic ground state among collinear orders", "method": {"name": "r²SCAN", "program": "dft", "known_error": "On metals of V to Ni other than oxides and halides in our tests, it told rightly whether a magnet has a net moment or is an antiferromagnet in 82 of 96, made strong magnets' net moments 14% too large on average, and gave moments to 13 of 22 that have no magnetic order. Its competing phases and elements may have used any of our builds. Put on one zero, their energies agreed within 0.13 meV per atom in nine of ten, but about one magnetic run in fifty ended in another state."}, "notes": ["The moments are spins alone, and a site's is that within a sphere whose radius is about 0.4 of its atom's shortest bond.", "A label such as Se2 counts that element's sites, in the structure's order.", "The polarisation is averaged over about 0.1 eV.", "Moments that are too large can reverse the polarisation's sign, as they do in iron.", "In our tests r²SCAN made most magnetic metals' net moments too large, a few by over half. A weak moment can be several times too large, and even a large one may not be real.", "Without a U, r²SCAN can turn an insulating sulfide or selenide with moments into a metal, as r²SCAN did GaV₄S₈ in our tests, though most such metals had no gap in HSE06 either."], "caution": "Some of these results are doubtful; see the notes after them.", "values": {"magnetic_order": "ferromagnetic", "kind_of_order_is_decided_in_this_method": true, "net_moment_μB_per_formula_unit": 4.0, "magnetisation_T": 0.32, "site_moments_μB": {"Cu": -0.08, "Mn": 4.02, "Se2": -0.07, "Se3": -0.08}, "spin_polarisation_at_fermi_level_percent": 91, "list_of_orders": [{"order": "parallel spins", "energy_meV_per_magnetic_atom": 0}, {"order": "spins opposed in none of the Mn–Mn pairs at 3.87 Å, half at 7.03 Å and none at 7.21 Å", "energy_meV_per_magnetic_atom": 4.5}, {"order": "spins opposed in none of the Mn–Mn pairs at 3.87 Å, all at 7.03 Å and none at 7.21 Å", "energy_meV_per_magnetic_atom": 9.1}, {"order": "spins opposed in all of the Mn–Mn pairs at 3.87 Å, all at 7.03 Å and all at 7.21 Å", "energy_meV_per_magnetic_atom": 12.4}]}, "structure": {"cell": {"a": 8.338, "b": 4.06, "c": 9.042, "beta": 108.51}, "sites": [["Ba", "2e", 0.2093, 0.25, 0.2499], ["Cu", "2e", 0.0755, 0.25, 0.5872], ["Mn", "2e", 0.6768, 0.25, 0.1477], ["Se", "2e", 0.1135, 0.25, 0.8662], ["Se", "2e", 0.5392, 0.25, 0.8544], ["Se", "2e", 0.7673, 0.25, 0.4477]], "relaxed_in": "r²SCAN", "starting_structure": "a calculated one from the Alexandria database"}, "ground_state": {"method": "r²SCAN", "program": "dft", "energy_above_hull_meV_per_atom": 57}, "notes_on_the_results": {"notes": ["By their coarse meshes of k-points, the list's energies can be several meV off.", "This is the lowest state found from ten collinear starts. The list's distances and energies, per Mn, are from rougher runs with fewer k-points, on the structure relaxed from parallel spins. With the two compared states relaxed and with the full k-points, the best other state of short period (spins opposed in none of the pairs at 3.87 Å, all at 7.03 Å and none at 7.21 Å) lies 8.5 meV per Mn higher. An order that turns over less often, as with two layers up and two down, or unevenly, as with one spin in four, lies closer to parallel spins, at +5.0 meV per Mn with the full k-points, but isn't counted as the best other state. The list leaves out further states, from +13.8 up.", "The minority spin has a gap of 1.04 eV, with the Fermi level within 0.05 eV of its lower edge."]}}